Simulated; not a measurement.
{"title": "Electromigration: the electrons' wind on dissolved Re as it jumps into a vacancy of Cu", "method": "Plane-wave PAW DFT, at 570 eV with a Fermi–Dirac smearing of 0.1 eV and no spin–orbit coupling, in a cell of 64 sites at the cold lattice. r²SCAN relaxed this named jump's ends, from shaken starts, and its path, by a nudged elastic band of five images, and searched its start and top for lower electronic states. Other routes through the crystal weren't searched here. On a spline through that band, and with no further relaxation, 17 images (half of them by symmetry) gave self-consistent Hamiltonians on 5×5×5 k-points, which the program projected on s, p and d orbitals on 2×2×2. The highest energy is that of a parabola through the top three. The wind is from our own script, and not from that program. It sets each Hamiltonian into the infinite crystal, solves for the scattered waves at the Fermi level (broadened by 0.06 eV) to all orders, fills them as a current would with one relaxation time for all, in both spins, and sums their work on the atom and its yielding neighbours. Between images it interpolates the Hamiltonians by a cubic, and takes more points of that wherever the force peaks. PBEsol and RPBE take the same path, scaled to each one's own volume of the crystal, and start from the same spin state. In r²SCAN we ran the images again and followed the atom's d shell. A search for lower states, which alone had fewer k-points, gave a further start at the first image and the middle one. Wherever an orbital's filling changed by over 0.2 between two images, or the shell's moment by over 0.5 μB, each one's state started a run at the other, and images were added between them unless both states lasted. The lowest state found is taken at each place, to within 2 meV. Each state has its own cubic, and a switch runs along a straight line between two Hamiltonians. This is a jump in the bulk, whereas atoms in a thin line mostly move along its boundaries and faces.", "our tests": "From cells of 64 sites to ones of 108 or 125, r²SCAN's K changed by 1 to 11% for the own atoms of Al, Cu and Mo, by 9 µΩ·cm (over half of a value near zero) for Rh's, and by 40% for Ni in NiAl. From about 100 sites to twice as many, it changed by 7% for that jump and by 4% for one of Al in CuAl2. Twice as many images changed it by 2% or less for Mn in Cu and Nb in Al3Nb, by 3 and 12 µΩ·cm (17% and nearly all, of values near zero) for Ir in IrAl and Rh in RhSi, and by 6 to 48% for Co in Cu, Rh, Ir, W and Co2Si, whose electronic state seems to switch on the way. A band of 11 images changed it by at most 5% in five crooked jumps, and twice the broadening raised Mo's by 11%. On unrelaxed jumps in PBEsol, a rough second route through the program's own linear response gave the force at the top within about 15% in Cu and Al and 35% in Mo. The single relaxation time is untested, and matters most where electrons and holes nearly cancel.", "lab check": "This method missed its lab check. Against 14 firmly measured effective charges times resistivities, nearly all in noble or simple metals, the main method had the wrong sign in 1 (sodium, whose cold cell distorted), and erred by a factor of 1.7 on average, with a wrong sign counted as tenfold. Against 14 less certain ones it had the wrong sign in 4, and the factor was 3.3. In transition metals its sign was wrong in 3 of 4. Most measurements include the direct force, and laboratories differ severalfold. We found none for Ru, Mo, Rh, Ir, W or a compound.", "host": {"formula": "Cu", "structure": "fcc", "space group": "Fm-3m (225)", "a, b and c in r²SCAN, Å": [3.576, 3.576, 3.576]}, "jump": {"sites": "from the Cu site to another", "length, Å": 2.53, "in units of a, b and c": [0.0, 0.5, 0.5]}, "result": {"about": "K is the current's work over the whole jump, divided by the jump's length, the charge e and the current density. It's negative where the atom is pushed along the electrons' flow, towards the anode, and K over the metal's resistivity is the wind's part of this jump's effective charge Z*. The field's direct force isn't in it. An element's measured Z* combines all the jumps that carry it through the crystal, and a solute's also has the flow of vacancies around it.", "the wind's coefficient K, in µΩ·cm, for a current along the jump": {"r²SCAN": -831, "PBEsol": -1065, "RPBE": -983}, "K with the Fermi level 0.05 eV lower and higher, in r²SCAN": [-824, -837], "direction": "As calculated, with the current along the jump, the wind pushes it along the electrons' flow in each method, and their range is 24% of their mean. This record's doubts may reach the sign too.", "the size of its mean force at 10 MA/cm², in r²SCAN, eV/µm": 0.83, "the highest energy over the start, with no current, eV": {"r²SCAN": 1.05, "PBEsol": 1.12, "RPBE": 1.04}, "rates": {"about": "The common logarithm of (kT/h) exp(−E/kT), per second, for this jump once the vacancy is there, with the highest energy as E. The prefactor is assumed, so it may be a power of ten or two off. In our tests, larger cells changed such barriers by up to 7%, or by up to about 2.5 powers of ten at 105 °C.", "105 °C": {"r²SCAN": -1.1, "PBEsol": -2.0, "RPBE": -1.0}, "400 °C": {"r²SCAN": 5.3, "PBEsol": 4.8, "RPBE": 5.4}}}, "along the path, in r²SCAN": {"the atom's progress along the jump at each image, Å": [0.07, 0.15, 0.25, 0.38, 0.54, 0.72, 0.91, 1.09, 1.26, 1.44, 1.62, 1.8, 1.98, 2.15, 2.28, 2.37, 2.46], "energy at each image, eV": [0.0, 0.03, 0.1, 0.23, 0.43, 0.66, 0.87, 1.01, 1.06, 1.01, 0.87, 0.66, 0.43, 0.23, 0.1, 0.03, 0.0], "K in each stretch between images, µΩ·cm": [-944, -915, -899, -886, -870, -859, -858, -858, -865, -858, -852, -874, -886, -899, -921, -929], "its nearest atoms in r²SCAN, Å": {"at the start": ["4 Cu at 2.52", "2 Cu at 2.55", "5 Cu at 2.58"], "at the top": ["4 Cu at 2.42", "4 Cu at 2.72"]}, "its moment at each image, μB": [0.4, 0.5, 0.6, 0.8, 1.0, 1.3, 1.4, 1.4, 1.4, 1.4, 1.4, 1.3, 1.0, 0.8, 0.6, 0.5, 0.4], "the whole defect's resistivity, µΩ·cm per at.%": {"by our script, with Ziman's formula, along the jump": {"at the start": 18.3, "at the middle image": 13.1}, "at the start, as a mean over directions": {"by that formula": 17.4, "by the program's own solver, in r²SCAN": 16.9}}}, "the states of the atom's d shell": {"our tests": "Our tests above were made without following the states. With that, about 30% more images changed r²SCAN's K by at most 2 µΩ·cm (4%) for Co in Cu, Rh, Ir and W. A state that no start or search reaches would still be missed.", "r²SCAN": {"self-consistent runs": 11, "switches in the path's first half": "none"}}, "doubts": ["Some of these results are doubtful; see the notes after them."], "series": ["The electrons' wind on dissolved Re in conductors for wiring", "The electrons' wind on atoms that jump 2.53 Å into a vacancy of Cu"], "structures, in r²SCAN": {"crystal": {"primitive vectors, Å": [[0.0, 1.7879, 1.7879], [1.7879, 0.0, 1.7879], [1.7879, 1.7879, 0.0]], "atoms, Å": ["Cu 0 0 0"], "supercell, in primitive vectors": [[4, 0, 0], [0, 4, 0], [0, 0, 4]]}, "the jump's two sites, Å": [[0.0, 0.0, 0.0], [0.0, 1.7879, 1.7879]], "the atom and its nearest at the start, from its first site": ["Re 0 0.049 0.049", "Cu 1.802 1.806 0.021", "Cu 1.803 0.021 1.806", "Cu -1.802 1.808 0.022", "Cu -1.804 0.022 1.807", "Cu 0.001 1.814 -1.785", "Cu -0.001 -1.784 1.816", "Cu -1.797 -1.798 0.004", "Cu -1.798 0.005 -1.796", "Cu 1.797 0.003 -1.798", "Cu 1.796 -1.798 0.004", "Cu 0 -1.778 -1.777", "Cu 0 0.034 3.546", "Cu 0 3.548 0.03", "Cu 3.586 0.001 0.001", "Cu -3.586 0.002 0.002", "Cu 0 0.007 -3.578", "Cu 0 -3.581 0.009"], "the atom and its nearest at the top, from its first site": ["Re 0 0.894 0.894", "Cu 2.016 1.841 -0.053", "Cu 2.015 -0.051 1.843", "Cu -2.016 -0.053 1.84", "Cu -2.016 1.839 -0.055", "Cu 0.002 1.751 -1.683", "Cu -0.002 0.037 3.471", "Cu 0.002 -1.685 1.756", "Cu -0.002 3.473 0.032", "Cu -1.746 -1.708 0.027", "Cu 1.746 3.496 1.761", "Cu -1.748 3.497 1.761", "Cu 1.748 -1.709 0.027", "Cu -1.747 0.025 -1.71", "Cu 1.748 1.763 3.498", "Cu -1.749 1.763 3.498", "Cu 1.749 0.025 -1.71", "Cu -0.001 3.537 3.537", "Cu 0.001 -1.75 -1.749"]}, "notes_on_the_results": {"doubts": ["The search found moments, which the wind's runs have, but the path was relaxed without them."]}, "run_times": ["r²SCAN relaxation of the perfect crystal (1 atoms): 4 s on 8 vCPUs (AMD EPYC).", "r²SCAN relaxations and nudged elastic band in the DFT code (63 atoms): 2,093 s on 16 vCPUs (AMD EPYC).", "r²SCAN single points along a jump, with their models in local orbitals, in the DFT code (63 atoms): 6,692 s on 16 vCPUs (Intel Xeon).", "r²SCAN single points along a jump, with their models in local orbitals, in the DFT code (63 atoms): 553 s on one H100.", "PBEsol stresses of the perfect crystal, for its volume, in the DFT code (1 atoms): 5 s on 8 vCPUs (AMD EPYC).", "PBEsol single points along a jump, with their models in local orbitals, in the DFT code (63 atoms): 2,434 s on 16 vCPUs (Intel Xeon).", "RPBE stresses of the perfect crystal, for its volume, in the DFT code (1 atoms): 6 s on 8 vCPUs (AMD EPYC).", "RPBE single points along a jump, with their models in local orbitals, in the DFT code (63 atoms): 5,347 s on 16 vCPUs (AMD EPYC 9755).", "r²SCAN residual resistivity in the DFT code (63 atoms): 683 s on 16 vCPUs (Intel Xeon)."]}